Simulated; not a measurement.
{"formula": "RbMgRhCl6", "space_group": "P312", "property": "orbital make-up of the electronic states", "method": {"name": "r²SCAN+rVV10, with Löwdin's projections of the states", "program": "our DFT code", "known_error": "In our tests on 61 crystals, our DFT code and VASP agreed within 0.05 eV on a centre and 1 point on a share nine times in ten, but another choice of orbitals often changes a share by 10 to 60% of itself, and typically moves a centre by 0.1 eV, or by 0.3 for an early metal's d and 0.7 for a metal's p."}, "notes": ["Our DFT code projects the states on free atoms' orbitals, made orthogonal by Löwdin's method, and our own script averages over energy, so counts and shares are approximate.", "A shell's centre is the mean energy of the middle 80% of its filled states, over all its element's atoms, and its marks are the means around their 10% and 90% points. Its count includes its share of the bonds, so a formally empty shell has one too.", "Energies are from the valence-band top, and states are counted down to −12 eV, or −17 for Rb 4p and Cl 3p. A shell may have gaps between its marks, so its centre is a mean and needn't be a level. Weight in a distant band can pull a mark far out, and the centre too.", "The shares of the highest filled and the lowest empty state are means over any states that are degenerate with them. Those within 0.3 eV can differ, since a flatter band nearby can outweigh that state.", "The rest of the states lies in shells that aren't named, such as most elements' outer s, or in no orbital, as between the atoms. Most metals' empty p shells aren't projected on, so their neighbours' counts and shares take in part of that weight.", "These states are calculated without spin–orbit coupling, which would split Rb 4p.", "The remaining notes are on the crystal's structure and ground state.", "In our tests on compounds of Rh, Ir, Pd, Pt or Au with oxygen or a halogen, the gap in r²SCAN+rVV10 was typically 30 to 50% narrower than HSE06's, which may itself be too wide."], "structure": {"cell": {"a": 6.232, "c": 7.357}, "sites": [["Rb", "1a", 0, 0, 0], ["Mg", "1d", "1/3", "2/3", 0.5], ["Rh", "1f", "2/3", "1/3", 0.5], ["Cl", "6l", 0.3691, 0.0167, 0.3149]], "relaxed_in": "r²SCAN+rVV10", "starting_structure": "a calculated one from the Alexandria database"}, "values": {"filled_shells": {"Rb 4p": {"electrons_per_atom": 6.0, "centre_eV": -9.45, "lower_mark_eV": -9.5, "upper_mark_eV": -9.4}, "Rh 4d": {"electrons_per_atom": 7.6, "centre_eV": -1.93, "lower_mark_eV": -4.3, "upper_mark_eV": -0.1}, "Cl 3p": {"electrons_per_atom": 5.5, "centre_eV": -2.5, "lower_mark_eV": -4.3, "upper_mark_eV": -0.9}}, "shares_within_0.3_eV_of_the_valence_band_top_percent": {"Rh 4d": 59, "Cl 3p": 39, "the rest": 2}, "shares_within_0.3_eV_of_the_conduction_band_bottom_percent": {"Rh 4d": 51, "Cl 3p": 42, "the rest": 6}, "shares_of_the_highest_filled_state_percent": {"Rh 4d": 57, "Cl 3p": 42, "the rest": 1}, "shares_of_the_lowest_empty_state_percent": {"Rh 4d": 52, "Cl 3p": 41, "the rest": 7}}, "ground_state": {"method": "r²SCAN+rVV10", "program": "our DFT code", "energy_above_hull_meV_per_atom": 31, "magnetic_order": "none"}, "notes_on_the_results": {"notes": ["The highest energy at which Rb 4p holds most of the states is −9.39 eV, and the next band begins 4.70 eV above that."]}, "run_times": {"this_property": ["Our DFT code, r²SCAN+rVV10 single point with density of states (9 atoms, 100 k-points, 968-point k-mesh for the density of states): 24 s on 16 vCPUs (Intel Xeon)."]}}